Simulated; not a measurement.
{"formula": "KLi4AlO4", "space_group": "P2_1/c", "property": "orbital make-up of the electronic states", "method": {"name": "r²SCAN, with Löwdin's projections of the states", "program": "our DFT code", "known_error": "In our tests on 61 crystals, our DFT code and VASP agreed within 0.05 eV on a centre and 1 point on a share nine times in ten, but another choice of orbitals often changes a share by 10 to 60% of itself, and typically moves a centre by 0.1 eV, or by 0.3 for an early metal's d and 0.7 for a metal's p."}, "notes": ["Our DFT code projects the states on free atoms' orbitals, made orthogonal by Löwdin's method, and our own script averages over energy, so counts and shares are approximate.", "A shell's centre is the mean energy of the middle 80% of its filled states, over all its element's atoms, and its marks are the means around their 10% and 90% points. Its count includes its share of the bonds, so a formally empty shell has one too.", "What a shell has below the lowest energy that is counted, as in the 2s bands of N, O and F, is left out, so its count can be short.", "Energies are from the valence-band top, and states are counted down to −12 eV, or −17 for K 3p. A shell may have gaps between its marks, so its centre is a mean and needn't be a level. Weight in a distant band can pull a mark far out, and the centre too.", "The shares of the highest filled and the lowest empty state are means over any states that are degenerate with them. Those within 0.3 eV can differ, since a flatter band nearby can outweigh that state.", "The remaining notes are on the crystal's structure and ground state.", "The gap in r²SCAN is typically 20 to 30% too narrow, by our tests."], "caution": "Some of these results are doubtful; see the notes after them.", "values": {"filled_shells": {"K 3p": {"electrons_per_atom": 6.0, "centre_eV": -12.33, "lower_mark_eV": -12.6, "upper_mark_eV": -12.0}, "Al 3p": {"electrons_per_atom": 0.8, "centre_eV": -2.44, "lower_mark_eV": -3.0, "upper_mark_eV": -1.4}, "O 2p": {"electrons_per_atom": 5.4, "centre_eV": -1.43, "lower_mark_eV": -3.1, "upper_mark_eV": -0.3}}, "shares_within_0.3_eV_of_the_valence_band_top_percent": {"O 2p": 97, "the rest": 3}, "shares_within_0.3_eV_of_the_conduction_band_bottom_percent": {"O 2p": 4, "Al 3p": 1, "the rest": 95}, "shares_of_the_highest_filled_state_percent": {"O 2p": 98, "the rest": 2}, "shares_of_the_lowest_empty_state_percent": {"O 2p": 2, "Al 3p": 1, "the rest": 97}}, "structure": {"cell": {"a": 5.514, "b": 15.331, "c": 10.985, "beta": 109.67}, "sites": [["K", "4e", 0.0489, 0.073, 0.1673], ["K", "4e", 0.4062, 0.7026, 0.2733], ["Li", "4e", 0.0607, 0.5772, 0.0427], ["Li", "4e", 0.0884, 0.6231, 0.7712], ["Li", "4e", 0.1073, 0.7389, 0.4777], ["Li", "4e", 0.2144, 0.1613, 0.6261], ["Li", "4e", 0.3113, 0.5205, 0.9232], ["Li", "4e", 0.328, 0.6205, 0.6276], ["Li", "4e", 0.3587, 0.0661, 0.9772], ["Li", "4e", 0.4718, 0.1535, 0.4924], ["Al", "4e", 0.1899, 0.2268, 0.8799], ["Al", "4e", 0.3841, 0.0165, 0.7033], ["O", "4e", 0.038, 0.1341, 0.9211], ["O", "4e", 0.0485, 0.0366, 0.6394], ["O", "4e", 0.0661, 0.2371, 0.7091], ["O", "4e", 0.0982, 0.1814, 0.4497], ["O", "4e", 0.4414, 0.5639, 0.1017], ["O", "4e", 0.4498, 0.6099, 0.8251], ["O", "4e", 0.4706, 0.7157, 0.5515], ["O", "4e", 0.4981, 0.0031, 0.1314]], "relaxed_in": "r²SCAN", "starting_structure": "a calculated one from the Materials Project"}, "ground_state": {"method": "r²SCAN", "program": "our DFT code", "energy_above_hull_meV_per_atom": 3, "magnetic_order": "none"}, "notes_on_the_results": {"notes": ["The highest energy at which K 3p holds most of the states is −11.97 eV, and the next band begins 7.80 eV above that.", "The rest of the states lies in shells that aren't named, such as most elements' outer s, or in no orbital, as between the atoms. At the conduction-band bottom it is so large that the named shells are a poor description. Most metals' empty p shells aren't projected on, so their neighbours' counts and shares take in part of that weight."]}, "run_times": {"this_property": ["Our DFT code, r²SCAN single point with density of states (80 atoms, 45 k-points, 240-point k-mesh for the density of states): 5.3 min on 16 vCPUs (AMD EPYC)."]}}